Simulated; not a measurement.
{"formula": "FeCo6Rh", "space_group": "Amm2", "property": "plasma frequency and Fermi velocity", "method": {"name": "r²SCAN", "program": "The DFT code and BoltzTraP2 26.3.1", "known_error": "In our tests on 28 metals, its plasma frequencies missed the measured ones by 13% in the median and were mostly too high, most of all in the magnets Fe and FeSn, at 1.7 and 2.6 times the measured."}, "notes": ["BoltzTraP2 interpolated the bands from 869 irreducible k-points. The sums over the Fermi surface are at 300 K, without spin–orbit coupling. The plasma frequency is Drude's, unscreened. All electrons are taken to have one mean free path λ, which isn't calculated. Correlations that make electrons heavier are left out.", "These are the figures of the magnetic order that is given, and can change much with that order.", "The remaining notes are on the crystal's structure and ground state.", "r²SCAN puts the magnetic metals Cr, Fe and Co too low in energy beside many of their compounds, so one that has been made can seem unstable, most of all where that element is among its competing phases.", "r²SCAN can give a metal moments that are too large, or that the real one lacks, and can choose the wrong order."], "caution": "The crystal's structure or ground state is in some doubt; see the notes after the results.", "structure": {"cell": {"a": 3.554, "b": 7.213, "c": 7.171}, "sites": [["Fe", "2a", 0, 0, 0], ["Co", "2a", 0, 0, 0.4875], ["Co", "2b", 0.5, 0, 0.2465], ["Co", "4d", 0, 0.2442, 0.2443], ["Co", "4e", 0.5, 0.2457, 0.4943], ["Rh", "2b", 0.5, 0, 0.7435]], "relaxed_in": "r²SCAN", "starting_structure": "a calculated one from the Alexandria database"}, "values": {"plasma_frequency_eV": 6.12, "rms_fermi_velocity_1e5_m_per_s": 5.27, "resistivity_times_mean_free_path_1e-16_ohm_m2": 8.52, "lowest_plasma_frequency_eV": 5.9, "highest_plasma_frequency_eV": 6.52, "resistivity_times_mean_free_path_along_best_axis_1e-16_ohm_m2": 6.67, "resistivity_times_mean_free_path_along_worst_axis_1e-16_ohm_m2": 9.93, "spin_polarisation_of_current_percent": 53}, "ground_state": {"method": "r²SCAN", "program": "dft", "energy_above_hull_meV_per_atom": 54, "magnetic_order": "ferromagnetic"}, "notes_on_the_results": {"notes": ["The plasma frequency is 6.52 eV along a, 5.94 along b and 5.90 along c, with a root mean square of 6.12.", "The resistivity times λ is 6.67 × 10⁻¹⁶ Ω m² along a, 9.84 along b and 9.93 along c, with a harmonic mean of 8.52.", "The mean plasma frequency is 5.35 eV for the majority spin and 2.98 eV for the minority spin, which add in squares. In these sums the two spins have 0.14 and 0.45 states per eV and atom, with root-mean-square velocities of 9.34 and 2.95 × 10⁵ m/s. With one relaxation time, the current's spin polarisation is 53%, in favour of the majority spin.", "The remaining notes are on the crystal's structure and ground state.", "The ground state leaves out spin–orbit coupling, which is strong on Rh, and can change or remove the moments, and with them the order and any gap."]}, "run_times": {"this_property": ["r²SCAN single point with band energies, 6 runs (8 atoms, 900 k-points, spin-polarised): from 26 s (bands at 142 k-points) to 52 s (bands at 435 k-points) on 16 vCPUs, summing to 4.2 min.", "BoltzTraP2, band interpolation and Boltzmann transport, 3 runs (8 atoms, 20 bands): from 36 s (142 irreducible k-points) to 63 s (869 irreducible k-points) on 4 vCPUs (AMD EPYC), summing to 2.4 min.", "Together these used 77 vCPU-minutes."]}}